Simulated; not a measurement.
{"formula": "LiSi2BO6", "space_group": "P2_1", "property": "refractive index and optical absorption", "method": {"name": "r²SCAN by independent particles, moved to HSE06's gap, without excitons, local fields, phonons or spin–orbit coupling", "program": "dft", "known_error": "In our tests on 54 crystals with direct gaps over 1.2 eV, it missed the refractive index measured below the gap by 3% on average, while Abbe numbers were about a quarter too high, and absorption near the edge was often only half the measured."}, "notes": ["The onsets share the error of HSE06's gap. In our tests on 19 crystals other than halides to which it gave over 6 eV, HSE06 missed the measured gap, mostly an edge of absorption, by 0.65 eV on average, and was usually too narrow.", "The remaining notes are on the crystal's structure and ground state.", "The gap in r²SCAN is typically 20 to 30% too narrow, by our tests."], "values": {"refractive_index_at_long_wavelengths": 1.54, "electronic_permittivity": 2.37, "refractive_index_at_589_nm": 1.55, "birefringence_at_long_wavelengths": 0.005, "birefringence_at_589_nm": 0.005, "abbe_number": 92, "onset_of_direct_absorption_at_1_per_μm_eV": 8.66, "onset_above_band_gap_eV": 1.05, "onset_of_direct_absorption_at_10_per_μm_eV": 9.43, "direct_absorption_at_589_nm_per_μm": 0, "efficiency_of_an_ideal_solar_cell_0.5_μm_thick_by_direct_absorption_percent": 0.0}, "structure": {"cell": {"a": 5.013, "b": 13.117, "c": 13.343, "beta": 90.03}, "sites": [["Li", "2a", 0.0875, 0, 0.0269], ["Li", "2a", 0.1622, 0.2813, 0.2271], ["Li", "2a", 0.3509, 0.787, 0.2914], ["Li", "2a", 0.3976, 0.5128, 0.4612], ["Si", "2a", 0.0017, 0.0744, 0.7314], ["Si", "2a", 0.065, 0.485, 0.6666], ["Si", "2a", 0.1687, 0.7147, 0.9768], ["Si", "2a", 0.2379, 0.2194, 0.518], ["Si", "2a", 0.2696, 0.8072, 0.5825], ["Si", "2a", 0.3216, 0.3038, 0.9168], ["Si", "2a", 0.4237, 0.0725, 0.228], ["Si", "2a", 0.4926, 0.4846, 0.1675], ["B", "2a", 0.1017, 0.01, 0.5376], ["B", "2a", 0.1491, 0.2822, 0.7132], ["B", "2a", 0.3362, 0.779, 0.7885], ["B", "2a", 0.4138, 0.5097, 0.9617], ["O", "2a", 0.0255, 0.8722, 0.2967], ["O", "2a", 0.0381, 0.6968, 0.2755], ["O", "2a", 0.0693, 0.7455, 0.509], ["O", "2a", 0.0823, 0.495, 0.5461], ["O", "2a", 0.077, 0.5223, 0.3752], ["O", "2a", 0.1139, 0.224, 0.9658], ["O", "2a", 0.1399, 0.0667, 0.2856], ["O", "2a", 0.1376, 0.7695, 0.8682], ["O", "2a", 0.1739, 0.7911, 0.697], ["O", "2a", 0.194, 0.5292, 0.1833], ["O", "2a", 0.2228, 0.5943, 0.9644], ["O", "2a", 0.2405, 0.4186, 0.9505], ["O", "2a", 0.2805, 0.0976, 0.5238], ["O", "2a", 0.2886, 0.9253, 0.5499], ["O", "2a", 0.3064, 0.0471, 0.76], ["O", "2a", 0.323, 0.2711, 0.624], ["O", "2a", 0.3365, 0.2911, 0.7964], ["O", "2a", 0.3616, 0.5112, 0.7055], ["O", "2a", 0.3903, 0.0185, 0.1194], ["O", "2a", 0.3846, 0.7753, 0.0432], ["O", "2a", 0.4201, 0.0025, 0.9477], ["O", "2a", 0.4304, 0.2629, 0.4306], ["O", "2a", 0.48, 0.3657, 0.1983], ["O", "2a", 0.4816, 0.1921, 0.2162]], "relaxed_in": "r²SCAN", "starting_structure": "a measured one from the Crystallography Open Database"}, "ground_state": {"method": "r²SCAN", "program": "dft", "energy_above_hull_meV_per_atom": 1, "magnetic_order": "none"}, "notes_on_the_results": {"notes": ["Every transition is moved up by 1.21 eV, which makes the least direct gap 7.62 eV, as in HSE06. That is also its band gap, to within 0.02 eV.", "The transition across r²SCAN's least direct gap, at Γ, is forbidden or nearly so: its Kane energy 2|p|²/m is under 0.01 eV. The first transition at that point whose mean Kane energy is 1 eV or more lies 1.35 eV higher.", "Direct absorption that is under 1 per μm, but can still matter in a thick piece, begins at the least direct gap of 7.62 eV.", "Some polarisation reaches 1 per μm at 8.54 eV, and at 9.09 eV all of them do, a spread of 0.56 eV. The first polarisation lies along b and the last along a, 90° apart.", "Up to 15 eV, the mean ε₂, smoothed by 0.1 eV, has peaks of 2.8 at 12.2 eV and 2.6 at 14.2 eV."]}, "run_times": {"this_property": ["HSE06 single point with band energies (80 atoms, 6 k-points, bands at 7 k-points): 68 s on 32 vCPUs (AMD EPYC).", "r²SCAN single point with independent-particle optics (80 atoms, 24 k-points, 12-point k-mesh for the optics, 417 bands, k·p interpolation between the k-points): 97 s on 16 vCPUs (AMD EPYC).", "r²SCAN single point with independent-particle optics (80 atoms, 24 k-points, 1 k-point for the optics, 145 empty bands): 56 s on 16 vCPUs (AMD EPYC).", "Together these used 77 vCPU-minutes."]}}